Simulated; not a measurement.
{"property": "charge levels of a point defect", "host": "α-Al₂O₃", "formula": "Al2O3", "space_group": "R-3c", "defect": "La on a site of Al", "symbol": "La_Al", "method": "The defects' values and the gaps are calculated by DFT, and not measured. The main ones are the hybrid HSE06's, with PBE0's and r²SCAN's beside them where those were obtained. The program is the DFT code, a plane-wave PAW code, at 420 eV, with one mean-value k-point in each supercell. In every functional the cell is held at r²SCAN's lattice, and the host's sites and the distances between them are r²SCAN's. At each charge r²SCAN relaxed many starts in the small cell (sites, bonds made or broken, spins and random moves), and the best of those in the main cell. HSE06 then relaxed the best few at the charges that might be stable, with further starts where a carrier might settle on one atom. PBE0, whose gap is wider, relaxed HSE06's lowest states again. Charged cells have Kumagai and Oba's correction (Phys. Rev. B 89, 195205), by our own code, with the static permittivity. Band edges are the perfect crystal's in the same functional, a hybrid's from a coarse mesh plus r²SCAN's change to a fine one, and they aren't shifted to the measured gap. As a check of the size, r²SCAN's lowest structures were relaxed again in the large cell. There is no spin–orbit coupling, dispersion term or vibrational energy. Each run's spin is collinear and fixed. Open shells with no net spin were tried only on dangling bonds in a covalent crystal, or where some moments had turned over by themselves. Holes on separate anions were mostly tried only with parallel spins, so their net spin is undecided.", "known_error": "Against 60 measured levels of pairs, most of them in Si and none a deep one in an oxide, this method's HSE06 missed by 0.09 eV on average and by at most 0.42, so close levels or spins may be in the wrong order, and 14 of the 60 came out metastable or at or beyond a band's edge. Against 18 measured binding energies HSE06 missed by 0.21 eV on average and by at most 0.74, nearly always binding too strongly. Other functionals' values weren't checked against measurements. Levels in wide-gap oxides and nitrides are probably less sure, since they move with the share of exact exchange. The large cell moved about 95% of r²SCAN's levels and bindings by 0.09 eV or less, though it tends to move a layered host's further. Searching 61 defects again, with three times the random moves, found a lower state in HSE06 for 5 of them, by 0.2 to 0.5 eV, and at 7 of 183 stable charges.", "definitions": "Each charge has the lowest sites, shape and spin that were found for it, so a level may join states on unlike sites. Levels are thermodynamic. Stable charges, structures and unlabelled values are HSE06's. A level at or just beyond an edge is of a localised state, and may lie inside the real gap, above all where HSE06's is too narrow. Another functional's values are for the same charges, from its own valence band, and may lie outside its own gap. They're left out where no such state was obtained in it, or its lowest isn't counted. A state isn't counted if a carrier has over 30% of its weight spread on the far half of the atoms, so shallow, hydrogen-like levels are missing, and such a donor or acceptor shows as charged across the gap. Nor is one in which the host breaks down at an extreme charge, by joining its anions with more holes than the parts bring or by further atoms leaving their sites, though most that have a milder charge's shape do count, as do most pairs with v_O at +2. Such states weren't searched in full. A state's energy is its cell's less the perfect cell's, with its electrons exchanged at the valence band's top and no reservoir for its atoms. Its nearest atoms are in Å from its middle. An atom's moment is the spin in its share of the cell, which can be a neighbour's dangling bond's. A small v is a vacancy.", "notes_with_values_in_HSE06_unless_they_name_another_method": [], "band_gap_eV": {"HSE06": 8.11, "PBE0": 8.86, "r2SCAN": 7.14}, "stable_charges_in_HSE06": [2, 1, 0], "charge_transition_levels": [{"transition": "(+2/+1)", "above_valence_band_eV": {"HSE06": 0.36, "PBE0": 0.74, "r2SCAN": -0.15, "r2SCAN_in_the_large_cell": -0.14}, "below_conduction_band_in_HSE06_eV": 7.74}, {"transition": "(+1/0)", "above_valence_band_eV": {"HSE06": 0.78, "PBE0": 1.16, "r2SCAN": 0.3, "r2SCAN_in_the_large_cell": 0.28}, "below_conduction_band_in_HSE06_eV": 7.33}], "states": [{"method": "HSE06", "charge": 2, "stable_for_fermi_levels_eV": [0.0, 0.36], "net_spin_μB": 2, "structure": "One La lies 0.53 Å from a 6-fold site of Al, with 10 O at 2.13 to 3.02 Å. Its largest moments, in μB, are 0.57 on O, 0.53 on O, 0.36 on O and 0.33 on O.", "energy_eV": {"HSE06": -5714.495}, "of_which_Kumagai_Oba_correction_eV": 1.016, "nearest_atoms": ["La 0.00 0.00 0.00", "O -1.15 -1.76 0.33", "O 2.18 -0.26 0.37", "O -0.97 1.97 0.36", "O 0.69 1.30 -1.91", "O -1.56 -0.08 -1.89", "O 0.76 -1.34 -1.90", "O -0.80 4.05 0.20", "O 3.91 -1.45 0.18"]}, {"method": "HSE06", "charge": 1, "stable_for_fermi_levels_eV": [0.36, 0.78], "net_spin_μB": 1, "structure": "One La lies 0.54 Å from a 6-fold site of Al, with 10 O at 2.14 to 3.05 Å. Its largest moments, in μB, are 0.50 on O and 0.38 on O.", "energy_eV": {"HSE06": -5714.134}, "of_which_Kumagai_Oba_correction_eV": 0.353, "nearest_atoms": ["La 0.00 0.00 0.00", "O -1.21 -1.73 0.32", "O -1.03 1.85 0.32", "O 2.18 -0.20 0.36", "O 0.65 1.35 -1.92", "O 0.74 -1.30 -1.93", "O -1.60 -0.04 -1.91", "O 3.87 -1.39 0.19"], "next_state_found": {"method": "HSE06", "higher_by_eV": {"HSE06": 0.28}, "net_spin_μB": 1, "structure": "One La lies 0.52 Å from a 6-fold site of Al, with 10 O at 2.11 to 3.06 Å. Its largest moments, in μB, are 0.59 on O and 0.10 on O."}}, {"method": "HSE06", "charge": 0, "stable_for_fermi_levels_eV": [0.78, 8.11], "net_spin_μB": 0, "structure": "One La lies 0.55 Å from a 6-fold site of Al, with 9 O at 2.14 to 2.85 Å.", "energy_eV": {"HSE06": -5713.355}, "of_which_Kumagai_Oba_correction_eV": 0, "nearest_atoms": ["La 0.00 0.00 0.00", "O 2.12 -0.10 0.31", "O -0.97 1.88 0.31", "O -1.15 -1.78 0.31", "O 0.82 -1.31 -1.94", "O -1.54 -0.05 -1.94", "O 0.72 1.36 -1.94"]}], "search": {"charges_tried": [-2, -1, 0, 1, 2], "r2SCAN_relaxations_in_the_small_cell": 290, "r2SCAN_relaxations_in_the_main_cell": 17, "HSE06_relaxations": 15}, "host_crystal": {"lattice": "relaxed in r²SCAN", "primitive_cell_Å": ["-4.7587 0.0000 0.0000", "2.3794 -4.1212 0.0000", "-2.3794 1.3737 4.3315"], "atoms_Å": ["Al -4.7587 0.0000 1.9243", "Al 0.0000 -2.7474 2.4072", "Al -2.3794 -1.3737 0.2415", "Al -2.3794 -1.3737 4.0901", "O -3.3008 0.0000 3.2487", "O -1.4579 -2.7474 1.0829", "O -3.1083 -2.8586 3.2487", "O -1.6504 0.1112 1.0829", "O -0.7289 -1.2626 3.2487", "O -4.0298 -1.4849 1.0829"], "static_permittivity_in_r2SCAN_xx_yy_zz": [9.3, 9.3, 11.3], "supercells": {"small": {"atoms": 80, "nearest_image_Å": 9.5}, "main": {"atoms": 190, "nearest_image_Å": 12.7, "matrix": [[-2, -3, -1], [0, 2, -1], [3, 0, -1]], "k_point": [0.23, -0.23, -0.25]}, "large": {"atoms": 380, "nearest_image_Å": 16.1}}}, "run_times": ["search of many r²SCAN relaxations, four at a time, in the small cell, 5 runs (80 atoms): 392 to 1,155 s each on 16 vCPUs (AMD EPYC).", "r²SCAN relaxation, in the main cell, 18 runs: 32 to 266 s each on 8 vCPUs (AMD EPYC).", "HSE06 band edges, in the primitive cell (10 atoms): 9 s on 32 vCPUs (AMD EPYC).", "r²SCAN band edges, in the primitive cell, 2 runs (10 atoms): 8 to 29 s each on 32 vCPUs (AMD EPYC).", "HSE06 relaxation, in the main cell, 16 runs: 5 to 19 s each on one H100.", "r²SCAN relaxation, in the large cell: 32 s on 32 vCPUs (AMD EPYC).", "r²SCAN relaxation, in the large cell, 3 runs: 5 to 9 s each on one H100.", "PBE0 relaxation, in the main cell, 4 runs: 5 to 10 s each on one H100.", "PBE0 band edges, in the primitive cell (10 atoms): 10 s on 32 vCPUs (AMD EPYC)."]}